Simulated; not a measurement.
{"material": "amorphous Sc₀.₉Mg₀.₁O₁.₄₅ on monolayer MoTe₂", "family": "amorphous insulators on monolayer channels", "design": {"channel": "MoTe2", "host": "Sc", "guest": "Mg", "share": 0.1, "nitrogen": 0}, "what": "one periodic stack of amorphous Sc₀.₉Mg₀.₁O₁.₄₅ and monolayer MoTe₂, with two interfaces", "formula": "Mg6Mo12Sc54H8O91Te24", "method": "A stack is periodic, with one perfect trigonal prismatic sheet of 12 formula units between the two faces of a film of the insulator. The film was melted and quenched alone by the learned potential PET-MAD, with every mass set to 25 u, and four hydrogens on each face, which extra anions balance (two H₂O in an oxide). Restraints kept it within 21 Å, the anions apart, and each hydrogen on an anion near its face. That potential, with D3's dispersion, laid the sheet on the film and set the stack's height. Then r²SCAN+rVV10 relaxed its atoms for up to about eight steps at Γ, and r²SCAN at one other k-point lined up the sheet and the film's middle by the potentials at their atoms. The insulator's edges are medians over 6 cells of the glass alone, which PET-MAD quenched and r²SCAN relaxed. They are from PBE0 with 1/ε∞ of exact exchange, in one snapshot of PET-MAD's zero-point and 300 K vibrations. The sheet is cut from the 2H crystal, as r²SCAN+rVV10 relaxes that. Its edges are the free sheet's in HSE06, each moved as spin–orbit coupling moves r²SCAN's. The code is our DFT code, but for the crystal, the spin–orbit shifts and the glass's ε∞, which are VASP's.", "check_against_measurements": {"summary": "This method failed its check, against 20 barriers for holes by photoemission on MoS₂ and WS₂ of one or more layers. A change of insulator was 1.31 eV off (root mean square), where 0.5 was allowed and predicting no change gives 1.28. The values were 1.0 eV off, and the worst, one each of TiO₂ and ZnO, 2.5 eV. Three changes of channel on silica were 0.95 eV off, against 0.57. Six conduction edges by internal photoemission were from 0.4 eV too low to 1.4 eV too high. These figures are from before hydrogen was tethered to the anions in the melt. The channel's gap, which the barrier for electrons subtracts, is unchecked, as are the density, the permittivity and the bonds.", "properties": {}}, "caveats": ["The barriers rest on the dipoles of the film's faces, which the potential and the assumed amount of hydrogen set, and the standard errors leave that out. The potential feels no long-range field, and nothing keeps a film unpolarised. So a stack's barriers are for the film's middle, between faces whose own can differ by 2 eV. An insulator that is grown on a sheet may meet it quite differently, and its screening of the sheet's gap isn't included.", "A stack has a gap if r²SCAN gives it over 0.3 eV at its one k-point. The others are averaged in, and the mean is unsound if they are the majority.", "By our own rule, a cell is partly crystallised if its cations' strongest Bragg peak is over half a perfect crystal's. Glassy ones have 0.15 to 0.4 of it, and some lie between.", "The hybrid's gaps of these glasses can miss those of real films by about 2 eV either way. Silica's is 9.9 eV against a measured 8.9 (Afanas'ev and Stesmans, 2000).", "The quick quench leaves defects in some films, such as molecules of water, or silicon with under four anions."], "this_stack": {"electron_barrier_ev": 2.584, "hole_barrier_ev": 2.009, "r2scan_gap_at_one_k_point_ev": 1.458}, "mean_of_all_stacks": {"electron_barrier_ev": 2.63, "hole_barrier_ev": 1.961, "percent_with_a_gap": 100.0}, "partly_crystallised": false, "strongest_bragg_peak_of_the_cations": 0.484, "closest_pair_across_without_hydrogen": {"atoms": "Te–O", "angstrom": 2.85}, "hydrogens_on_no_anion": 0, "oxygens_with_two_or_more_hydrogens": 0, "quench_ps": 15.0, "structure_from_learned_potential": {"lattice_angstrom": [[12.271, 0.0, 0.0], [-6.135, 10.627, 0.0], [0.0, 0.0, 22.793]], "sites_fractional": [["Mo", 0.1409, 0.6549, 0.0668], ["Te", 0.8054, 0.3218, 0.9922], ["Te", 0.8091, 0.326, 0.148], ["Mo", 0.3075, 0.9879, 0.0683], ["Te", 0.9753, 0.6561, 0.9876], ["Te", 0.9763, 0.6568, 0.1463], ["Mo", 0.1412, 0.1546, 0.0689], ["Te", 0.8088, 0.8244, 0.9875], ["Te", 0.8098, 0.8223, 0.1448], ["Mo", 0.307, 0.4889, 0.0684], ["Te", 0.9758, 0.1558, 0.9894], ["Te", 0.9753, 0.1556, 0.1469], ["Mo", 0.4747, 0.8217, 0.069], ["Te", 0.1394, 0.4861, 0.9886], ["Te", 0.1414, 0.4898, 0.1471], ["Mo", 0.4733, 0.3224, 0.0669], ["Te", 0.1429, 0.9901, 0.9888], ["Te", 0.1407, 0.9867, 0.1473], ["Mo", 0.6409, 0.6586, 0.0662], ["Te", 0.3041, 0.3209, 0.9902], ["Te", 0.3085, 0.3227, 0.1468], ["Mo", 0.8096, 0.9897, 0.0682], ["Te", 0.4722, 0.6552, 0.989], ["Te", 0.4751, 0.6552, 0.1477], ["Mo", 0.6418, 0.1552, 0.0703], ["Te", 0.3095, 0.8225, 0.9891], ["Te", 0.3065, 0.8202, 0.1465], ["Mo", 0.8104, 0.4926, 0.068], ["Te", 0.4755, 0.1532, 0.9902], ["Te", 0.474, 0.1563, 0.1473], ["Mo", 0.9759, 0.8227, 0.0664], ["Te", 0.643, 0.4912, 0.9889], ["Te", 0.641, 0.4917, 0.1433], ["Mo", 0.9747, 0.3223, 0.0688], ["Te", 0.6427, 0.9888, 0.9915], ["Te", 0.6423, 0.9882, 0.1483], ["O", 0.416, 0.9983, 0.5312], ["O", 0.708, 0.6602, 0.8243], ["O", 0.1515, 0.6233, 0.6909], ["Sc", 0.2235, 0.9145, 0.7836], ["O", 0.446, 0.4513, 0.7831], ["O", 0.9125, 0.8642, 0.7805], ["O", 0.1049, 0.9087, 0.5103], ["O", 0.4532, 0.3496, 0.8801], ["O", 0.6824, 0.7936, 0.4028], ["Sc", 0.0903, 0.4048, 0.3125], ["Sc", 0.8511, 0.3961, 0.7966], ["O", 0.4329, 0.7463, 0.7307], ["Sc", 0.8304, 0.3784, 0.5584], ["O", 0.3482, 0.3884, 0.5088], ["Sc", 0.4698, 0.8734, 0.5659], ["Mg", 0.6861, 0.6375, 0.6709], ["Sc", 0.3213, 0.3151, 0.3225], ["O", 0.4107, 0.9977, 0.762], ["O", 0.8839, 0.423, 0.4752], ["O", 0.152, 0.2591, 0.3648], ["O", 0.5425, 0.6076, 0.3279], ["O", 0.4007, 0.5677, 0.4234], ["Sc", 0.2583, 0.0383, 0.3926], ["O", 0.2243, 0.6235, 0.3751], ["Sc", 0.5513, 0.1621, 0.7413], ["O", 0.7759, 0.6151, 0.3598], ["O", 0.1132, 0.3992, 0.4823], ["O", 0.2277, 0.8565, 0.3973], ["O", 0.7467, 0.7041, 0.5921], ["O", 0.9011, 0.2848, 0.8615], ["Sc", 0.5096, 0.9531, 0.3274], ["O", 0.4739, 0.7796, 0.3041], ["O", 0.8865, 0.7249, 0.6878], ["Sc", 0.1723, 0.3009, 0.7061], ["O", 0.7789, 0.5186, 0.2464], ["O", 0.744, 0.3733, 0.3582], ["Sc", 0.329, 0.246, 0.8086], ["O", 0.0524, 0.5346, 0.2852], ["O", 0.5072, 0.275, 0.7834], ["O", 0.9004, 0.2133, 0.5538], ["Sc", 0.3979, 0.5828, 0.7811], ["O", 0.6281, 0.4696, 0.4652], ["O", 0.0382, 0.3088, 0.6629], ["O", 0.0675, 0.743, 0.5942], ["O", 0.7258, 0.2229, 0.7728], ["Sc", 0.0572, 0.7707, 0.4465], ["O", 0.6426, 0.9469, 0.5163], ["O", 0.2446, 0.1527, 0.4499], ["O", 0.8715, 0.911, 0.5206], ["Mg", 0.9437, 0.0609, 0.5777], ["O", 0.154, 0.2611, 0.8066], ["O", 0.5752, 0.0199, 0.8611], ["O", 0.5563, 0.262, 0.6698], ["Sc", 0.9874, 0.4332, 0.6774], ["O", 0.9717, 0.9905, 0.2935], ["Sc", 0.1007, 0.3458, 0.5769], ["O", 0.0667, 0.1762, 0.5097], ["Sc", 0.9277, 0.2328, 0.465], ["Sc", 0.1639, 0.6395, 0.5653], ["Sc", 0.164, 0.7272, 0.324], ["Sc", 0.9309, 0.7854, 0.5612], ["Sc", 0.235, 0.9154, 0.5704], ["Sc", 0.1028, 0.3762, 0.8396], ["O", 0.702, 0.787, 0.7144], ["O", 0.9253, 0.2252, 0.2899], ["O", 0.6596, 0.1964, 0.5459], ["Sc", 0.0277, 0.048, 0.8034], ["O", 0.9059, 0.0718, 0.4214], ["O", 0.4454, 0.3742, 0.3863], ["Sc", 0.0598, 0.513, 0.4345], ["O", 0.1648, 0.9157, 0.7012], ["Sc", 0.8035, 0.5183, 0.4328], ["O", 0.7871, 0.4945, 0.8333], ["O", 0.4989, 0.9317, 0.4147], ["O", 0.2703, 0.451, 0.2935], ["Sc", 0.7435, 0.1284, 0.6071], ["Sc", 0.8937, 0.5406, 0.3075], ["O", 0.2578, 0.533, 0.5846], ["Sc", 0.5638, 0.087, 0.4703], ["Mg", 0.3627, 0.3313, 0.5875], ["O", 0.7581, 0.4788, 0.5896], ["O", 0.9874, 0.6111, 0.3912], ["Sc", 0.2032, 0.2998, 0.4531], ["O", 0.0366, 0.0819, 0.7183], ["O", 0.5688, 0.0131, 0.6395], ["O", 0.6972, 0.9912, 0.3361], ["O", 0.1425, 0.6786, 0.484], ["Sc", 0.731, 0.8282, 0.8031], ["Sc", 0.4606, 0.8756, 0.7986], ["O", 0.7646, 0.7615, 0.2743], ["O", 0.012, 0.9574, 0.618], ["Mg", 0.9807, 0.1227, 0.343], ["Sc", 0.9189, 0.8109, 0.328], ["Sc", 0.6094, 0.4693, 0.8229], ["Sc", 0.3317, 0.6465, 0.6589], ["Sc", 0.6331, 0.5173, 0.5542], ["Sc", 0.4449, 0.2977, 0.4662], ["O", 0.8861, 0.5016, 0.7214], ["O", 0.8859, 0.6758, 0.4867], ["O", 0.3011, 0.7928, 0.6086], ["O", 0.8563, 0.0189, 0.8353], ["Sc", 0.6142, 0.8823, 0.6825], ["Sc", 0.6703, 0.5712, 0.2851], ["Sc", 0.3752, 0.6068, 0.3404], ["O", 0.2795, 0.7933, 0.8201], ["O", 0.2012, 0.0563, 0.8203], ["O", 0.7862, 0.98, 0.6315], ["Sc", 0.3883, 0.5804, 0.5113], ["O", 0.4917, 0.2989, 0.551], ["O", 0.2934, 0.4934, 0.709], ["O", 0.9718, 0.3445, 0.3835], ["Sc", 0.7073, 0.9616, 0.4269], ["O", 0.0177, 0.7426, 0.2945], ["Mg", 0.3208, 0.7796, 0.4371], ["Sc", 0.6496, 0.8051, 0.3169], ["O", 0.1937, 0.2523, 0.6203], ["Sc", 0.5353, 0.2578, 0.3425], ["O", 0.308, 0.0796, 0.6091], ["O", 0.3247, 0.8866, 0.2872], ["Sc", 0.855, 0.6566, 0.775], ["O", 0.0315, 0.4336, 0.777], ["O", 0.8045, 0.2994, 0.645], ["O", 0.6515, 0.9579, 0.7654], ["O", 0.3742, 0.733, 0.5079], ["Sc", 0.1779, 0.0767, 0.6632], ["Mg", 0.7349, 0.4144, 0.6709], ["O", 0.51, 0.3735, 0.2767], ["O", 0.4783, 0.1675, 0.424], ["O", 0.3326, 0.1497, 0.3247], ["O", 0.054, 0.7197, 0.7782], ["O", 0.6705, 0.5085, 0.7284], ["O", 0.0153, 0.4712, 0.5889], ["Sc", 0.4991, 0.1604, 0.5931], ["Sc", 0.0543, 0.7315, 0.683], ["O", 0.5222, 0.7604, 0.6136], ["Sc", 0.026, 0.0112, 0.468], ["O", 0.5934, 0.1434, 0.3137], ["O", 0.7403, 0.1538, 0.4318], ["Sc", 0.7739, 0.2235, 0.35], ["O", 0.2495, 0.5447, 0.8311], ["O", 0.5164, 0.477, 0.6304], ["O", 0.5286, 0.7474, 0.836], ["Sc", 0.4888, 0.3764, 0.7063], ["Sc", 0.5798, 0.5952, 0.4172], ["O", 0.0434, 0.9178, 0.3962], ["Sc", 0.8954, 0.9, 0.6896], ["Sc", 0.7489, 0.0966, 0.8217], ["O", 0.5757, 0.6443, 0.5096], ["Sc", 0.6851, 0.8124, 0.5523], ["Sc", 0.1608, 0.6314, 0.7807], ["O", 0.3024, 0.2348, 0.7172], ["H", 0.9025, 0.1895, 0.251], ["H", 0.3062, 0.9513, 0.2753], ["H", 0.5108, 0.3383, 0.2389], ["H", 0.9293, 0.9757, 0.2563], ["H", 0.5424, 0.0593, 0.8866], ["H", 0.5155, 0.7229, 0.8769], ["H", 0.8797, 0.2853, 0.9025], ["H", 0.4682, 0.2963, 0.906]]}, "structure_after_r2scan": {"lattice_angstrom": [[12.271, 0.0, 0.0], [-6.135, 10.627, 0.0], [0.0, 0.0, 22.793]], "sites_fractional": [["Mo", 0.1183, 0.5751, 0.067], ["Te", 0.781, 0.238, 0.9937], ["Te", 0.7844, 0.2413, 0.1483], ["Mo", 0.285, 0.9064, 0.069], ["Te", 0.9523, 0.5735, 0.9874], ["Te", 0.9549, 0.5763, 0.1479], ["Mo", 0.1162, 0.0729, 0.0696], ["Te", 0.7855, 0.7424, 0.9887], ["Te", 0.7869, 0.7394, 0.1455], ["Mo", 0.2866, 0.4077, 0.0684], ["Te", 0.9514, 0.0731, 0.9895], ["Te", 0.9505, 0.0739, 0.148], ["Mo", 0.4496, 0.738, 0.07], ["Te", 0.1184, 0.4058, 0.9896], ["Te", 0.1184, 0.4087, 0.1466], ["Mo", 0.4481, 0.2375, 0.0675], ["Te", 0.1187, 0.9077, 0.9897], ["Te", 0.1168, 0.9048, 0.1478], ["Mo", 0.6174, 0.5756, 0.0677], ["Te", 0.2798, 0.2372, 0.9902], ["Te", 0.2844, 0.2406, 0.148], ["Mo", 0.7859, 0.908, 0.069], ["Te", 0.4512, 0.5751, 0.9891], ["Te", 0.452, 0.5728, 0.1487], ["Mo", 0.6141, 0.0715, 0.0704], ["Te", 0.2869, 0.7416, 0.9891], ["Te", 0.2821, 0.7383, 0.1484], ["Mo", 0.7901, 0.4111, 0.0695], ["Te", 0.4496, 0.0718, 0.99], ["Te", 0.4486, 0.0738, 0.1486], ["Mo", 0.9518, 0.7381, 0.0672], ["Te", 0.6227, 0.4089, 0.9917], ["Te", 0.6174, 0.4058, 0.145], ["Mo", 0.9511, 0.2389, 0.0688], ["Te", 0.617, 0.9055, 0.9917], ["Te", 0.6176, 0.9054, 0.1491], ["O", 0.4234, 0.0218, 0.5323], ["O", 0.7157, 0.6792, 0.8227], ["O", 0.1582, 0.6442, 0.6918], ["Sc", 0.2321, 0.9334, 0.7843], ["O", 0.4536, 0.4724, 0.7812], ["O", 0.9199, 0.8828, 0.7794], ["O", 0.113, 0.9249, 0.5087], ["O", 0.4535, 0.3717, 0.8793], ["O", 0.6936, 0.8166, 0.4035], ["Sc", 0.0966, 0.427, 0.3137], ["Sc", 0.8572, 0.4142, 0.7962], ["O", 0.4414, 0.7659, 0.7316], ["Sc", 0.8387, 0.3982, 0.557], ["O", 0.3531, 0.4151, 0.5113], ["Sc", 0.4764, 0.897, 0.5687], ["Mg", 0.6952, 0.6571, 0.6707], ["Sc", 0.3142, 0.3252, 0.3226], ["O", 0.4213, 0.0177, 0.7653], ["O", 0.8833, 0.4435, 0.4731], ["O", 0.1471, 0.271, 0.3645], ["O", 0.5488, 0.6277, 0.332], ["O", 0.4142, 0.6218, 0.4281], ["Sc", 0.2632, 0.0515, 0.3929], ["O", 0.2088, 0.6098, 0.3681], ["Sc", 0.5571, 0.1822, 0.7411], ["O", 0.7879, 0.6356, 0.3554], ["O", 0.1176, 0.4154, 0.4804], ["O", 0.2368, 0.867, 0.3958], ["O", 0.756, 0.724, 0.5921], ["O", 0.9086, 0.3049, 0.8606], ["Sc", 0.5065, 0.9662, 0.3288], ["O", 0.4719, 0.7922, 0.3091], ["O", 0.8955, 0.7439, 0.6874], ["Sc", 0.1743, 0.3188, 0.706], ["O", 0.774, 0.5403, 0.2417], ["O", 0.7481, 0.3891, 0.3537], ["Sc", 0.3334, 0.2657, 0.8077], ["O", 0.0456, 0.5446, 0.2808], ["O", 0.5119, 0.2949, 0.7831], ["O", 0.908, 0.2346, 0.5526], ["Sc", 0.4022, 0.6009, 0.7821], ["O", 0.6283, 0.4919, 0.46], ["O", 0.0417, 0.3265, 0.6616], ["O", 0.0754, 0.7627, 0.5932], ["O", 0.7295, 0.2412, 0.7734], ["Sc", 0.0663, 0.7863, 0.4453], ["O", 0.6473, 0.9657, 0.5173], ["O", 0.2493, 0.167, 0.4503], ["O", 0.882, 0.9314, 0.5213], ["Mg", 0.9587, 0.0822, 0.5776], ["O", 0.1589, 0.2787, 0.8051], ["O", 0.5905, 0.031, 0.8656], ["O", 0.5629, 0.2824, 0.6693], ["Sc", 0.9947, 0.4535, 0.6764], ["O", 0.9788, 0.0074, 0.2939], ["Sc", 0.1087, 0.3667, 0.5751], ["O", 0.0737, 0.1945, 0.5073], ["Sc", 0.9375, 0.2459, 0.4637], ["Sc", 0.1746, 0.6634, 0.5639], ["Sc", 0.1607, 0.7332, 0.3222], ["Sc", 0.9384, 0.8026, 0.5595], ["Sc", 0.2424, 0.9393, 0.5717], ["Sc", 0.1076, 0.393, 0.8394], ["O", 0.7098, 0.8065, 0.7133], ["O", 0.9291, 0.2407, 0.2889], ["O", 0.6675, 0.2161, 0.5461], ["Sc", 0.034, 0.0657, 0.8026], ["O", 0.9081, 0.0837, 0.4208], ["O", 0.4003, 0.3964, 0.3961], ["Sc", 0.0584, 0.524, 0.4334], ["O", 0.1777, 0.9374, 0.7008], ["Sc", 0.8079, 0.5387, 0.43], ["O", 0.7929, 0.5129, 0.8325], ["O", 0.5041, 0.9509, 0.4166], ["O", 0.2731, 0.4621, 0.2919], ["Sc", 0.7534, 0.1491, 0.6068], ["Sc", 0.8907, 0.5557, 0.3032], ["O", 0.2627, 0.5533, 0.5865], ["Sc", 0.5718, 0.1099, 0.4708], ["Mg", 0.3654, 0.3471, 0.5868], ["O", 0.7624, 0.4968, 0.5878], ["O", 0.9927, 0.6284, 0.3879], ["Sc", 0.2174, 0.3237, 0.4495], ["O", 0.0423, 0.1006, 0.7173], ["O", 0.5793, 0.033, 0.6403], ["O", 0.6976, 0.0094, 0.3367], ["O", 0.1463, 0.6897, 0.481], ["Sc", 0.7387, 0.8475, 0.8019], ["Sc", 0.4695, 0.8938, 0.8008], ["O", 0.769, 0.7876, 0.2755], ["O", 0.0232, 0.9752, 0.6177], ["Mg", 0.9798, 0.1371, 0.342], ["Sc", 0.927, 0.8288, 0.3278], ["Sc", 0.6154, 0.4884, 0.822], ["Sc", 0.3355, 0.6675, 0.6608], ["Sc", 0.6372, 0.5364, 0.5532], ["Sc", 0.4488, 0.3203, 0.4644], ["O", 0.8931, 0.5213, 0.7213], ["O", 0.8919, 0.6946, 0.484], ["O", 0.3072, 0.8176, 0.6114], ["O", 0.8639, 0.0376, 0.8343], ["Sc", 0.6199, 0.9006, 0.6831], ["Sc", 0.6737, 0.5968, 0.2857], ["Sc", 0.3775, 0.6171, 0.3413], ["O", 0.2875, 0.8105, 0.8201], ["O", 0.208, 0.0757, 0.8187], ["O", 0.7937, 0.9963, 0.6293], ["Sc", 0.398, 0.6069, 0.517], ["O", 0.4983, 0.3222, 0.5485], ["O", 0.2948, 0.513, 0.7107], ["O", 0.9697, 0.3553, 0.3833], ["Sc", 0.7095, 0.9802, 0.4282], ["O", 0.0212, 0.7577, 0.2912], ["Mg", 0.3308, 0.7932, 0.4382], ["Sc", 0.6519, 0.8261, 0.3186], ["O", 0.1955, 0.2695, 0.6195], ["Sc", 0.5452, 0.2708, 0.3398], ["O", 0.3166, 0.1073, 0.6083], ["O", 0.324, 0.8933, 0.2843], ["Sc", 0.8633, 0.6755, 0.7747], ["O", 0.0377, 0.4507, 0.7755], ["O", 0.8126, 0.3207, 0.6444], ["O", 0.6591, 0.9761, 0.7654], ["O", 0.3707, 0.7536, 0.5139], ["Sc", 0.186, 0.0973, 0.6644], ["Mg", 0.7425, 0.4347, 0.67], ["O", 0.514, 0.3984, 0.2852], ["O", 0.4925, 0.1968, 0.4236], ["O", 0.341, 0.1673, 0.3271], ["O", 0.0622, 0.7407, 0.7779], ["O", 0.6776, 0.527, 0.7275], ["O", 0.0238, 0.4933, 0.5875], ["Sc", 0.5074, 0.1858, 0.5918], ["Sc", 0.0648, 0.7534, 0.6825], ["O", 0.5263, 0.7798, 0.614], ["Sc", 0.0353, 0.0309, 0.4665], ["O", 0.5959, 0.1553, 0.3119], ["O", 0.7459, 0.1713, 0.4319], ["Sc", 0.7802, 0.2372, 0.3488], ["O", 0.2527, 0.5618, 0.8326], ["O", 0.5219, 0.4958, 0.6292], ["O", 0.5364, 0.7643, 0.8361], ["Sc", 0.4956, 0.3976, 0.7055], ["Sc", 0.5836, 0.6275, 0.4218], ["O", 0.0553, 0.9344, 0.3947], ["Sc", 0.9032, 0.9183, 0.6885], ["Sc", 0.7575, 0.1158, 0.821], ["O", 0.585, 0.6682, 0.5126], ["Sc", 0.6983, 0.839, 0.5557], ["Sc", 0.1647, 0.6486, 0.7816], ["O", 0.3087, 0.2572, 0.7163], ["H", 0.9045, 0.2085, 0.2496], ["H", 0.3041, 0.9567, 0.2719], ["H", 0.5194, 0.3717, 0.2456], ["H", 0.9228, 0.9841, 0.2606], ["H", 0.556, 0.0717, 0.8892], ["H", 0.5287, 0.7421, 0.8771], ["H", 0.8813, 0.2953, 0.9012], ["H", 0.4691, 0.3165, 0.9037]]}, "definitions": "The barrier for holes is the channel's valence edge less the insulator's, and that for electrons is the insulator's conduction edge less the channel's. By our own rule, the glass's valence edge passes over one filled level for every 20 anions, which in oxides usually puts it 0.2 to 0.7 eV under the highest, and with nitrogen can put it further. Its conduction edge passes over up to as many empty levels that are spread over fewer than ten atoms.", "run_times": ["r²SCAN and HSE06 on the channel in our DFT code, 2 runs (3 to 12 atoms): 17 to 235 s each on 16 vCPUs (AMD EPYC, Intel Xeon).", "melt, quench and vibrations of the glass with PET-MAD, 6 runs (108 atoms): 917 to 2,908 s each on 4 vCPUs (AMD EPYC, Intel Xeon).", "r²SCAN relaxation of the glass in our DFT code, 6 runs (108 atoms): 104 to 347 s each on 16 vCPUs (AMD EPYC, Intel Xeon).", "levels of the glass in our DFT code, once with HSE06 and twice with dielectric-dependent PBE0, 6 runs (108 atoms): 238 to 462 s each on 16 vCPUs (AMD EPYC).", "melt and quench of the film with PET-MAD, 16 runs (159 atoms): 1,037 to 3,453 s each on 4 vCPUs (AMD EPYC, Intel Xeon).", "relaxation of the sheet on the film with PET-MAD and D3, 16 runs (195 atoms): 449 to 844 s each on 4 vCPUs (AMD EPYC).", "r²SCAN+rVV10 relaxation of the stack in our DFT code, 15 runs (195 atoms): 122 to 194 s each on 16 vCPUs (AMD EPYC).", "r²SCAN+rVV10 relaxation of the stack in our DFT code, with no result as it stopped with an error, 2 runs: 103 to 145 s each on 16 vCPUs (AMD EPYC)."]}